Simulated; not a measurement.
{"formula": "NdNiO3", "space_group": "Pnma", "property": "optical response and colour of a metal", "method": {"name": "r²SCAN+U (U = 2.4 eV on Ni)", "program": "our DFT code", "known_error": "In our tests on 21 metals, its reflectance near 633 nm missed the measured one by 4 percentage points in the median, but by 19 to 28 in copper, TiN and AuAl₂, and in an earlier test by 38 in VN."}, "notes": ["The spectrum is that of independent particles, without local fields or spin–orbit coupling. The free electrons' damping isn't calculated, but taken as 0.1 eV. The transitions between bands are smeared by 0.1 eV, and their lifetimes, which would smooth peaks and dips, are left out.", "A reflectance is a flat surface's at normal incidence, and the colour is that of its mirror reflection in daylight. They and ε are means over polarisations. The film is free-standing and has that mean ε, and the sunlight is AM1.5G. The sphere is far smaller than the wavelength, and a value for a range is a mean over photon energy. The dip is the lowest clear local minimum from 390 to 750 nm, and its place is only rough.", "These are the figures of the magnetic order that is given, and can change much with that order. The plasma energy and colour can be far off if the moments are false. The 4f electrons of Nd are held in the core, so every transition from or to them is missing.", "The lowest plasmon is taken as the first energy at which ε₁ rises through zero with an ε₂ under 2, or under 5 if that zero is sharp.", "The remaining notes are on the crystal's structure and ground state.", "Nd is calculated as trivalent, with its 4f electrons held in the core, so their moment and levels are left out. Its PAW file is pslibrary's, regenerated with an added f projector that was set by agreement with VASP.", "r²SCAN+U can choose the wrong magnetic order, or give one to a crystal that really has none."], "caution": "The crystal's structure or ground state is in some doubt; see the notes after the results.", "values": {"unscreened_plasma_energy_of_free_electrons_eV": 2.72, "polarisation_of_plasmon_and_onset": "none, as they are those of the mean ε", "lowest_plasmon_eV": null, "interband_onset_eV": null, "reflectance_percent": {"450 nm": 12, "550 nm": 15, "633 nm": 21, "650 nm": 23}, "permittivity_at_633_nm": {"ε1": 0.97, "ε2": 3.6}, "dip_in_reflectance": {"wavelength_nm": 480, "reflectance_percent": 11}, "interband_ε2": {"0.5 eV": 4.4, "0.75 eV": 5.1, "1 eV": 7.8, "1.25 eV": 8.0, "1.5 eV": 5.8, "2 eV": 3.4, "3 eV": 2.9, "5 eV": 1.2}, "colour_CIELAB": {"L*": 46, "a*": 10, "b*": 7, "C*": 12}, "sunlight_absorbed_by_an_opaque_piece_percent": 71, "daylight_through_a_10_nm_film_percent": 75, "width_of_hyperbolic_range_eV": 0.0, "absorption_of_a_small_sphere_in_water_um2_per_um3": {"400 to 700 nm": 17, "700 to 1350 nm": 16}, "mean_interband_ε2_from_800_to_2500_nm": 6.4}, "structure": {"cell": {"a": 5.407, "b": 7.635, "c": 5.4}, "sites": [["Nd", "4c", 0.0398, 0.25, 0.4915], ["Ni", "4a", 0, 0, 0], ["O", "4c", 0.4905, 0.25, 0.5727], ["O", "8d", 0.2167, 0.5395, 0.7178]], "relaxed_in": "r²SCAN+U (U = 2.4 eV on Ni)", "starting_structure": "a measured one from the Crystallography Open Database"}, "ground_state": {"method": "r²SCAN+U", "program": "our DFT code", "energy_above_hull_meV_per_atom": 0, "magnetic_order_without_4f_moments": "ferromagnetic"}, "notes_on_the_results": {"notes": ["The free electrons' plasma energy is 2.72 eV (2.8 along a, 2.7 along b and 2.7 along c). The mean ε₁ first rises through zero at 0.88 eV, but with an ε₂ of 7.4 that is too damped to count as a plasmon. The mean ε has no plasmon up to 24 eV.", "Up to 8 eV, the mean ε₂ of the transitions between bands has local peaks of 8.5 at 1.1 eV and 3.2 at 3.6 eV. It is already over 1 at 0.3 eV, the lowest energy that is looked at, so no onset is given.", "At 633 nm, depending on the polarisation, it reflects 19% along a, 23% along b and 23% along c, a contrast of 4 points.", "Between 0.5 and 5 eV, a small sphere of it in water absorbs with its most prominent peak at 3.80 eV, where its cross-section for each volume is 28 μm² per μm³ and ε is 2.3 + 2.9i for the polarisation that absorbs most. The sphere's plasmon needs ε₁ near −3.5 and a small ε₂.", "From 0.86 eV to 1.75 eV, ε₁ is negative for one polarisation and positive for another. But to count as hyperbolic it has to be larger in size than ε₂ in both, and no such range is 0.05 eV wide. Within that stretch it comes nearest at 1.30 eV, where ε is −0.82 + 7.0i along a, −1.3 + 8.3i along b and 1.2 + 8.0i along c.", "The remaining notes are on the crystal's structure and ground state.", "The crystal comes out as a metal with its U, which suits insulators: a U favours moments, and an order of charges or orbitals that would open a gap can be missed."]}, "run_times": {"this_property": ["Our DFT code, r²SCAN+U single point with independent-particle optics (20 atoms, 392 k-points, 113 empty bands, spin-polarised): 3.6 h on 16 vCPUs (AMD EPYC)."]}}